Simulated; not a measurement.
{"formula": "NaLi2Cu2O4", "space_group": "C2/m", "property": "effective masses", "method": {"name": "r²SCAN without spin–orbit coupling or phonons, as the bare bands' conductivity masses, averaged over each edge's carriers at 300 K", "program": "The DFT code and BoltzTraP2 26.3.1", "known_error": "Our tests don't cover masses that fail their checks, or that are from a gap under 0.1 eV."}, "notes": ["The magnetic cell is 4 times as large as the crystal's primitive cell. That folds the bands, so the next band can be the same one, brought from another wavevector.", "The remaining notes are on the crystal's structure and ground state.", "r²SCAN can choose the wrong magnetic order, or give one to a crystal that really has none."], "caution": "Some of these results are doubtful; see the notes after them.", "structure": {"cell": {"a": 10.189, "b": 2.8, "c": 7.537, "beta": 118.93}, "sites": [["Na", "2a", 0, 0, 0], ["Li", "4i", 0.3601, 0, 0.617], ["Cu", "4i", 0.1602, 0, 0.7498], ["O", "4i", 0.2465, 0, 0.3202], ["O", "4i", 0.4344, 0, 0.1916]], "relaxed_in": "r²SCAN", "starting_structure": "a calculated one, made by putting other elements into a structure from the Materials Project or the Crystallography Open Database and relaxing it with the learned potential PET-OMat"}, "values": {"electron_mass_mₑ": null, "hole_mass_mₑ": null}, "ground_state": {"method": "r²SCAN", "program": "dft", "energy_above_hull_meV_per_atom": 0, "magnetic_order": "antiferromagnetic"}, "notes_on_the_results": {"notes": ["Carrier masses, by BoltzTraP2 on the DFT code's bands in r²SCAN without spin–orbit coupling, whose gap is 0.06 eV. They are averaged over the carriers in all of a band edge's valleys at 300 K, with one relaxation time, and over magnetic domains. The figures in these notes are only a guide, and aren't given as values.", "Electrons: 0.63 mₑ along b, 1.27 at 14° from a and 8.03 at 14° from the normal to the ab plane, with a harmonic mean of 1.20. Their density-of-states mass, with all bands and valleys, is 1.73 mₑ. At the edge's own wavevector, the next band of its spin lies 0.29 eV higher. Among the states within 0.1 eV of the edge, that vertical distance falls to about 0.09 eV.", "Holes: 1.39 mₑ along b, 3.47 at 9° from a and 38.1 at 9° from the normal to the ab plane, with a harmonic mean of 2.90. Their density-of-states mass, with all bands and valleys, is 4.27 mₑ. At the edge's own wavevector, the next band of its spin lies 0.15 eV lower. Among the states within 0.1 eV of the edge, that vertical distance falls to about 0.04 eV.", "With a gap under 0.1 eV the masses are unsure, since a slight error in the levels could close it, or change a light mass greatly.", "The remaining notes are on the crystal's structure and ground state.", "In its magnetic order, a distortion shifts atoms by up to 0.06 Å, which is averaged out in the structure that is given.", "Without a U, the gap in r²SCAN of a compound with moments on an open d shell can be several times too narrow."]}, "run_times": {"this_property": ["r²SCAN single point with band energies, 5 runs (36 atoms, 288 k-points, spin-polarised): from 2.2 min (bands at 74 k-points) to 6.3 min (bands at 261 k-points) on 16 vCPUs (Intel Xeon), summing to 17 min.", "BoltzTraP2, band interpolation and Boltzmann transport (36 atoms, 10 bands, 595 irreducible k-points): 8 s on 4 vCPUs (AMD EPYC).", "Together these used 4.5 vCPU-hours."]}}